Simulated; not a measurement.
{"formula": "V2OF5", "space_group": "P1", "property": "band gap and magnetic moments under pressure", "method": {"name": "r²SCAN+U (U = 1 eV on V), from cells of slightly less and more volume with the shape and atoms relaxed, at 0 K", "program": "dft", "known_error": "In our tests of r²SCAN on nine mostly stiff crystals without moments, the gap's dE/d ln V was on average 1.0 eV from the measured one and its dE/dP 7 meV per GPa, though a soft crystal's error per GPa can be many times that, and those tests say nothing of a magnet's slopes."}, "notes": ["The remaining notes are on the crystal's structure and ground state.", "In our tests on five chlorides and bromides, the gap in r²SCAN with a U was up to 1.5 eV too narrow. We have tested no fluoride, whose gap may be several eV too narrow.", "r²SCAN+U can choose the wrong magnetic order, or give one to a crystal that really has none."], "caution": "Some of these results are doubtful; see the notes after them.", "values": {"gap_slope_with_pressure_meV_per_GPa": -37.8, "gap_slope_with_log_volume_eV": 0.85, "least_direct_gap_slope_with_log_volume_eV": 0.84, "log_moment_slope_with_log_volume": 0.03, "hydrostatic_bulk_modulus_GPa": 22.5}, "structure": {"cell": {"a": 5.117, "b": 5.135, "c": 13.264, "alpha": 89.82, "beta": 89.9, "gamma": 60.2}, "sites": [["V", "1a", 0, 0, 0], ["V", "1a", 0.0131, 0.9684, 0.4954], ["V", "1a", 0.3386, 0.2914, 0.67], ["V", "1a", 0.3758, 0.3226, 0.1588], ["V", "1a", 0.6631, 0.6644, 0.8282], ["V", "1a", 0.7138, 0.6459, 0.3363], ["O", "1a", 0.4115, 0.0086, 0.745], ["O", "1a", 0.657, 0.253, 0.083], ["O", "1a", 0.9263, 0.7137, 0.4115], ["F", "1a", 0.0006, 0.5992, 0.7454], ["F", "1a", 0.0149, 0.3881, 0.2422], ["F", "1a", 0.0684, 0.6659, 0.084], ["F", "1a", 0.0655, 0.2629, 0.5795], ["F", "1a", 0.2688, 0.0606, 0.0817], ["F", "1a", 0.2685, 0.6507, 0.5839], ["F", "1a", 0.351, 0.7112, 0.9157], ["F", "1a", 0.3465, 0.9031, 0.4143], ["F", "1a", 0.4169, 0.5836, 0.2513], ["F", "1a", 0.6033, 0.9862, 0.2479], ["F", "1a", 0.606, 0.3974, 0.7437], ["F", "1a", 0.6642, 0.0592, 0.576], ["F", "1a", 0.7445, 0.9173, 0.9143], ["F", "1a", 0.7544, 0.2984, 0.4084], ["F", "1a", 0.9507, 0.3108, 0.9108]], "relaxed_in": "r²SCAN+U (U = 1 eV on V)", "starting_structure": "a calculated one from the Materials Project"}, "ground_state": {"method": "r²SCAN+U", "program": "dft", "energy_above_hull_meV_per_atom": 0, "band_gap_eV": 1.37, "magnetic_order": "ferrimagnetic"}, "notes_on_the_results": {"notes": ["With 2% less and more volume (steps of 0.02 in ln V), and the shape and atoms relaxed, in the same magnetic order, the pressure changes by +0.46 and −0.44 GPa, which is a bulk modulus of 22.5 GPa. Each 1% of volume changes a by 0.53%, b by 0.52% and c by −0.03%, and the angles too.", "The r²SCAN+U gap changes by −17 meV when squeezed and by +17 meV when stretched, so dE/d ln V is 0.85 eV and dE/dP is −37.8 meV per GPa.", "The least direct gap changes by −16 meV when squeezed and by +17 meV when stretched, so its dE/d ln V is 0.84 eV and its dE/dP is −37.3 meV per GPa.", "The integral of the spin density's size, which is 0.44 μB per atom, changes by −0.06% when squeezed and by +0.05% when stretched, so d ln m/d ln V is 0.03. The net moment doesn't change.", "A slope of under 1 eV in the volume is within the method's error, so even its sign is unsure."]}, "run_times": {"this_property": ["r²SCAN+U relaxation in a fixed cell, 9 runs (24 atoms, 160 k-points, spin-polarised): from 3.3 min (2 steps) to 11 min (5 steps) on 16 vCPUs (Intel Xeon), summing to 65 min.", "r²SCAN+U single point with band energies, 3 runs (24 atoms, 160 k-points, spin-polarised): from 2.0 min (bands at 54 k-points) to 3.0 min (bands at 55 k-points) on 16 vCPUs (Intel Xeon), summing to 7.8 min.", "Together these used 19 vCPU-hours."]}}